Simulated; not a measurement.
{"formula": "CaAl12Si4O27", "space_group": "P-3", "property": "band gap", "method": {"name": "HSE06, without phonons or spin–orbit coupling, but for the values that name the coupling", "program": "dft"}, "notes": ["HSE06's band edges were sought on its k-mesh, at points where the ground state's bands lie at or near their edges, and where its own levels pointed to a narrower gap. So a place that symmetry doesn't fix is usually taken from those bands, and is only rough.", "Coordinates of k are in the reciprocal axes of the conventional cell.", "The remaining notes are on the crystal's structure and ground state.", "The measured crystal that matches it was made under high pressure, and may be only metastable at normal pressure."], "values": {"band_gap_eV": 7.51, "gap_type": "indirect", "valence_top_at": "near k = (0.53, −0.28, 0.22)", "conduction_bottom_at": "Γ", "least_direct_gap_eV": 7.63, "least_direct_gap_at": "Γ", "band_gap_with_spin_orbit_eV": 7.51}, "structure": {"cell": {"a": 7.232, "c": 8.61}, "sites": [["Ca", "1a", 0, 0, 0], ["Al", "6g", 0.0501, 0.2568, 0.3535], ["Al", "6g", 0.0859, 0.4532, 0.8652], ["Si", "2d", "1/3", "2/3", 0.1413], ["Si", "2d", "1/3", "2/3", 0.5535], ["O", "1b", 0, 0, 0.5], ["O", "2d", "1/3", "2/3", 0.7507], ["O", "6g", 0.045, 0.2252, 0.7587], ["O", "6g", 0.1039, 0.4918, 0.2383], ["O", "6g", 0.1551, 0.6984, 0.0008], ["O", "6g", 0.1648, 0.744, 0.5079]], "relaxed_in": "r²SCAN", "starting_structure": "a measured one from the Crystallography Open Database"}, "ground_state": {"method": "r²SCAN", "program": "dft", "energy_above_hull_meV_per_atom": 27, "band_gap_eV": 6.45, "magnetic_order": "none"}, "notes_on_the_results": {"notes": ["Spin–orbit coupling doesn't change the gap in r²SCAN on this structure, and so is taken not to change HSE06's."], "on_the_method": {"known_error": "In our tests on 19 crystals other than halides to which it gave over 6 eV, HSE06 missed the measured gap, mostly an edge of absorption, by 0.65 eV on average, and was usually too narrow."}}, "run_times": {"this_property": ["HSE06 single point with band energies (44 atoms, 18 k-points, bands at 3 k-points): 24 s on 16 vCPUs (AMD EPYC).", "r²SCAN+SOC single point with band energies (44 atoms, 24 k-points, with a search for the band edges over many further k-points): 30 s on 16 vCPUs (AMD EPYC).", "Together these used 14 vCPU-minutes.", "Of these, the runs added for a study of the band edges with spin–orbit coupling (methods run: r²SCAN+SOC) used 8.0 vCPU-minutes.", "A calculation may also rest on runs that weren't added for it."]}}